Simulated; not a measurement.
{"formula": "LaRh", "space_group": "Cmcm", "property": "relaxed structure and ground state", "method": {"name": "LDA", "program": "dft", "in_general": "The crystal is relaxed with density functional theory in a plane-wave PAW code, using LDA, the local density approximation, with spin. DFT starts from a learned potential's guess (PET-MAD or PET-OMat) where that lies near the starting structure, and from the starting structure too where the guess goes far. A few collinear magnetic orders are tried wherever a moment survives, and the relaxation keeps the starting symmetry unless such an order lowers it. All this is at 0 K, for perfectly ordered crystals, without zero-point energy, spin–orbit coupling, a Hubbard U or long-range dispersion forces.", "caveats": ["Its PAW files were made for PBE, and in tests two programs' LDA formation energies typically differed by 0.01 eV per atom, and by 0.02 in oxides."]}, "structure": {"cell": {"a": 3.898, "b": 11.103, "c": 4.059}, "sites": [["La", "4c", 0, 0.1388, 0.25], ["Rh", "4c", 0, 0.4103, 0.25]], "relaxed_in": "LDA", "starting_structure": "a calculated one from the Materials Project", "before_relaxation": {"space_group": "Cmcm", "cell": {"a": 3.965, "b": 11.485, "c": 4.148}, "sites": [["La", "4c", 0, 0.1386, 0.25], ["Rh", "4c", 0, 0.4116, 0.25]]}}, "values": {"volume_Å3_per_atom": 21.96, "density_g_per_cm3": 9.14, "formation_energy_eV_per_atom": -0.678, "band_gap_eV": 0.0, "magnetic_order": "none"}, "notes_on_the_results": {"notes": ["Relaxed LaRh: space group Cmcm, 4 atoms in the primitive cell, 21.96 Å³ per atom, 9.14 g/cm³", "Neighbours: La has 7 Rh (4 at 2.87, 1 at 3.01 and 2 at 3.20 Å) and 8 La (2 at 3.69, 4 at 3.74 and 2 at 3.90 Å). Rh has 2 Rh at 2.84 Å and 7 La (4 at 2.87, 1 at 3.01 and 2 at 3.20 Å).", "Formation energy: −0.678 eV per atom, from double hcp La (space group P6_3/mmc) and fcc Rh (space group Fm-3m).", "Magnetism: no moments. No lower state came from starting with parallel spins.", "Band gap (LDA): none, so it is a metal. The density of states at the Fermi level, averaged over about 0.1 eV, is 0.46 per eV per atom."]}, "run_times": {"this_calculation": ["LDA single point, 4 runs (4 atoms): from 4 s (120 k-points, spin-polarised) to 6 s (420 k-points, spin-polarised, light settings) on 4 vCPUs (AMD EPYC), summing to 20 s.", "LDA relaxation (4 atoms, 480 k-points, 7 steps): 12 s on 4 vCPUs (AMD EPYC).", "LDA relaxation (4 atoms, 2,352 k-points, 6 steps): 10 s on 16 vCPUs (AMD EPYC).", "LDA single point with band energies (4 atoms, 480 k-points, bands at 375 k-points): 8 s on 4 vCPUs (AMD EPYC).", "Together these used 5.3 vCPU-minutes."]}}